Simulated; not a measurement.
{"formula": "Tl2VIBr5", "space_group": "Imm2", "property": "relaxed structure and formation energy", "method": {"name": "r²SCAN+U+rVV10 (U = 1 eV on V)", "program": "our DFT code", "known_error": "On oxides and halides with a U in our tests, it missed measured formation enthalpies by 0.03 eV per atom and volumes by 2% on average. Its competing phases and elements may have used any of our builds. Put on one zero, their energies agreed within 0.13 meV per atom in nine of ten, but about one magnetic run in fifty ended in another state."}, "notes": ["A learned potential took the relaxation's first steps, and DFT finished it. No distortion of lower symmetry was looked for, except any that an order of spins or orbitals brings, so the crystal may be unstable against one.", "The values with spin–orbit coupling rest on a further run, with no atom moved and the spins started along c. All the others leave it out. In our tests on six compounds, our DFT code and VASP differed by 0.01 eV per atom on average in the coupling's effect on the formation energy.", "The hull is built from a list of measured and predicted phases of these elements, in the same method. Most of those were relaxed by a learned potential and then loosely by DFT, which in a few left the potential's cell as it was.", "The energies of the metals with a U, and of O₂, F₂ and Cl₂, each have a shift that is fitted to measured formation enthalpies.", "A label such as Tl1 counts that element's sites, in the structure's order.", "Our list of phases has no other structure of this formula, so none was compared.", "Its gap is called direct or indirect in the zone of the magnetic cell, which is twice as large as the crystal's primitive cell and folds its bands.", "In our tests on five chlorides and bromides, the gap in r²SCAN with a U was up to 1.5 eV too narrow.", "r²SCAN+U+rVV10 can choose the wrong magnetic order, or give one to a crystal that really has none.", "A U can give moments to a compound with one d electron that really has none, as it does the metal SrVO₃, and VO₂, whose ions really pair.", "With a U, an order of the d orbitals can distort a crystal far more than it really does."], "caution": "Some of these results are doubtful; see the notes after them.", "values": {"formation_energy_eV_per_atom": -0.832, "energy_above_hull_meV_per_atom": 66, "band_gap_eV": 0.35, "gap_is_direct": false, "least_direct_gap_eV": 0.55, "density_g_per_cm3": 5.95, "volume_Å3_per_atom": 30.59, "magnetic_order": "antiferromagnetic", "kind_of_order_is_decided_in_this_method": true, "net_moment_μB_per_formula_unit": 0.0, "formation_energy_with_spin_orbit_eV_per_atom": -0.789, "band_gap_with_spin_orbit_eV": 0.27, "dimensions_of_bonding": 2, "is_polar": true, "nearest_neighbours_Å": {"V–Br": 2.46, "V–I": 2.74, "Tl–I": 3.58}, "neighbours": {"Tl1": "2 I at 3.58 Å (177° apart)", "Tl2": "2 I at 3.58 Å (176° apart)", "V": "5 Br (4 at 2.46 and 1 at 2.51 Å) and 1 I at 2.74 Å [VBr₅I octahedron]", "I": "1 V at 2.74 Å and 4 Tl at 3.58 Å", "Br1": "1 V at 2.51 Å", "Br2": "1 V at 2.46 Å"}, "shortest_distances_of_other_pairs_Å": {"Tl–Br": 3.58}, "lowest_mixture_of_other_formulas": [{"formula": "Tl3V2Br9", "space_group": "P6_3/mmc", "share_of_atoms": 0.778, "formation_energy_eV_per_atom": -1.018, "structure_is_by_analogy": true}, {"formula": "TlBr", "space_group": "Pm-3m", "share_of_atoms": 0.111, "formation_energy_eV_per_atom": -0.954, "structure_is_from": "the Materials Project"}, {"formula": "I2", "share_of_atoms": 0.111}], "energy_above_that_mixture_meV_per_atom": 66}, "structure": {"cell": {"a": 7.151, "b": 7.158, "c": 10.757}, "sites": [["Tl", "2a", 0, 0, 0], ["Tl", "2a", 0, 0, 0.4796], ["V", "2b", 0, 0.5, 0.2359], ["I", "2b", 0, 0.5, 0.4906], ["Br", "2b", 0, 0.5, 0.0027], ["Br", "8e", 0.2421, 0.2564, 0.2414]], "relaxed_in": "r²SCAN+U+rVV10 (U = 1 eV on V)", "before_relaxation": {"source": "a calculated one from the Alexandria database", "space_group": "I4mm", "cell": {"a": 7.355, "c": 11.403}, "sites": [["Tl", "4b", 0, 0.5, 0], ["V", "2a", 0, 0, 0.1896], ["I", "2a", 0, 0, 0.432], ["Br", "2a", 0, 0, 0.9704], ["Br", "8c", 0.2386, 0.2386, 0.1933]]}}, "notes_on_the_results": {"notes": ["The crystal's relaxation began in space group I4mm with 9 atoms in the primitive cell, and didn't keep that symmetry.", "The strongest bonds, judged by their lengths, form layers, and the shortest contact between those is Tl–Br at 3.58 Å.", "The formation energy is relative to hcp Tl, V's fitted energy, solid I₂ and solid Br₂.", "The spins lie 7.2 Å or more apart and hardly couple, so they would be paramagnetic at all but the lowest temperatures.", "Occupations of the d shells' natural orbitals, out of 1 for each spin, with U = 1 eV on V: V, majority 0.99, 0.47, 0.46, 0.22, 0.20 and minority 0.36 × 2, 0.15, 0.14, 0.09.", "The electrons with a U may settle in several states, and this is the lowest that a search found in this cell. The orbitals with a U have less symmetry than the starting structure, and the atoms were free to follow.", "Spin–orbit coupling changes the gap by at most a third, and on average narrows the direct gaps by under a third of the least one, so the bands are taken not to be inverted by it."]}, "run_times": {"relaxation_and_ground_state": ["The learned potential PET-OMat, first guess at the structure, which DFT may not use (9 atoms): 8 s on 4 vCPUs (Intel Xeon).", "Our DFT code, r²SCAN+U+rVV10 single point (9 atoms, 32 k-points, spin-polarised): 1.8 min on 4 vCPUs (Intel Xeon).", "Our DFT code, r²SCAN+U+rVV10 search for the lowest filling of the orbitals, 3 runs (spin-polarised, light settings): from 81 s (18 atoms, 4 k-points) to 6.4 min (9 atoms, 2×2×2 k-mesh) on 4 vCPUs (Intel Xeon), summing to 9.8 min.", "Our DFT code, r²SCAN+U+rVV10 single point, 18 runs: from 17 s (9 atoms, 72 k-points, light settings) to 51 s (9 atoms, 48 k-points, spin-polarised) on 4 vCPUs (Intel Xeon), summing to 9.0 min.", "Our DFT code, r²SCAN+U+rVV10 single point, 5 runs (spin-polarised): from 8 s (18 atoms, 32 k-points, light settings) to 17 s (18 atoms, 36 k-points, light settings) on 16 vCPUs, summing to 64 s.", "Our DFT code, r²SCAN+U+rVV10 relaxation, 5 runs (spin-polarised): from 7 s (9 atoms, 72 k-points, 2 steps) to 42 s (9 atoms, 75 k-points, 8 steps) on 16 vCPUs, summing to 1.9 min.", "Our DFT code, r²SCAN+U+rVV10 single point with band energies, 3 runs (18 atoms, spin-polarised): from 21 s (24 k-points, bands at 13 k-points) to 41 s (72 k-points, bands at 70 k-points) on 16 vCPUs, summing to 1.7 min.", "Our DFT code, r²SCAN+U+rVV10+SOC single point with band energies, 2 runs (18 atoms, 24 k-points): 40 s (with a search for the band edges over many further k-points) and 66 s (bands at 13 k-points) on 16 vCPUs (Intel Xeon).", "Together these used 3.1 vCPU-hours."]}}